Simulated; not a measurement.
{"formula": "La5Cu", "space_group": "P4/mmm", "property": "orbital make-up of the electronic states", "method": {"name": "r²SCAN, with Löwdin's projections of the states", "program": "our DFT code", "known_error": "In our tests on 61 crystals, our DFT code and VASP agreed within 0.05 eV on a centre and 1 point on a share nine times in ten, but another choice of orbitals often changes a share by 10 to 60% of itself, and typically moves a centre by 0.1 eV, or by 0.3 for an early metal's d and 0.7 for a metal's p."}, "notes": ["Our DFT code projects the states on free atoms' orbitals, made orthogonal by Löwdin's method, and our own script averages over energy, so counts and shares are approximate.", "The remaining notes are on the crystal's structure and ground state.", "r²SCAN can give a metal moments that are too large, or that the real one lacks, and can choose the wrong order."], "structure": {"cell": {"a": 3.758, "c": 14.204}, "sites": [["La", "1a", 0, 0, 0], ["La", "2g", 0, 0, 0.3795], ["La", "2h", 0.5, 0.5, 0.1858], ["Cu", "1d", 0.5, 0.5, 0.5]], "relaxed_in": "r²SCAN", "starting_structure": "a calculated one from the Alexandria database"}, "values": {"filled_shells": null, "shares_at_the_fermi_level_percent": null}, "ground_state": {"method": "r²SCAN", "program": "our DFT code", "energy_above_hull_meV_per_atom": 10, "magnetic_order": "antiferromagnetic"}, "notes_on_the_results": {"notes": ["A run for this analysis departs from the ground state's: the energy differs by over 25 meV per atom and a moment differs by 0.24 μB. So one of the two isn't converged, or they are in different states. For that reason its figures, which follow, don't count as the crystal's values. Filled states per atom, of the shells that this analysis covers, with their centre, and in brackets their mean energies around the 10% and the 90% mark: La 5d, 2.3 electrons at −0.92 eV (−2.50 to −0.14); La 4f, 0.1 electrons at −0.66 eV (−2.42 to −0.06); Cu 3d, 9.7 electrons at −2.95 eV (−3.16 to −2.63). Energies are from the Fermi level, and states are counted down to −12 eV, or −17 for La 5d. A shell may have gaps between its marks, and a little weight in a distant band can pull either one far out. The d shell of La is wide enough to take in part of its neighbours' states, so its count can be too high. The f shell of La is empty in the free atom, so what is counted in it is mixed in from other states, and depends much on the projection.", "A run for this analysis departs from the ground state's: the energy differs by over 25 meV per atom and a moment differs by 0.24 μB. So one of the two isn't converged, or they are in different states. For that reason its figures, which follow, don't count as the crystal's values. States at the Fermi level, per eV and per atom of each element: La 5d 1.203, La 4f 0.121 and Cu 3d 0.138. So the states there are 80% La 5d, 8% La 4f, 2% Cu 3d and 10% in other orbitals. The d shell of La is wide enough to take in part of its neighbours' states, so its share can be too high. The f shell of La is empty in the free atom, so its share depends much on the projection. All the states, of both spins, per eV and atom: 1.252 at the Fermi level. Below it they average 1.404 over 0.3 eV and 1.334 over 1.5 eV, and above it 1.553 and 1.506. Within 1.5 eV of the Fermi level, and averaged over about 0.1 eV, that density is highest (2.26) at the upper end of that range. It is lowest (1.00) at the lower end of that range."]}, "run_times": {"this_property": ["Our DFT code, r²SCAN single point with density of states, 4 runs (6 atoms, 1,620-point k-mesh for the density of states, spin-polarised): from 74 s (300 k-points) to 3.1 min (784 k-points) on 16 vCPUs (AMD EPYC), summing to 8.3 min."]}}